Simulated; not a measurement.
{"formula": "C8H24Cl6N2Re", "space_group": "Fm-3m", "property": "band gap", "method": {"name": "HSE06, without phonons or spin–orbit coupling", "program": "dft", "known_error": "In our one test on a magnet of a 4d or 5d metal HSE06's gap was about 2 eV wider than the measured one, and in 44 magnetic insulators of 3d metals it missed by 0.7 eV on average."}, "notes": ["The least direct gap is taken within one spin.", "Excitations within a partly filled d shell can absorb light far below this gap.", "Spin–orbit coupling, which is left out, may change this gap.", "The remaining notes are on the crystal's structure and ground state.", "The magnetic orders were compared without spin–orbit coupling, which is strong on Re, and can change which is lowest.", "r²SCAN+rVV10 can choose the wrong magnetic order, or give one to a crystal that really has none."], "caution": "The crystal's structure or ground state is in some doubt; see the notes after the results.", "values": {"band_gap_eV": 3.3, "gap_type": "between opposite spins", "valence_top_at": "L", "conduction_bottom_at": "L", "least_direct_gap_eV": 4.36, "least_direct_gap_at": "L", "band_gap_with_spin_orbit_eV": null}, "structure": {"cell": {"a": 12.864}, "sites": [["N", "8c", 0.25, 0.25, 0.25], ["H", "96k", 0.1348, 0.1348, 0.2668], ["Re", "4a", 0, 0, 0], ["C", "32f", 0.317, 0.317, 0.317], ["Cl", "24e", 0.1839, 0, 0]], "relaxed_in": "r²SCAN+rVV10", "starting_structure": "a measured one from the Crystallography Open Database"}, "ground_state": {"method": "r²SCAN+rVV10", "program": "dft", "energy_above_hull_meV_per_atom": 100, "band_gap_eV": 2.19, "band_gap_with_spin_orbit_eV": 1.86, "magnetic_order": "ferromagnetic", "kind_of_order_is_decided_in_this_method": false}, "notes_on_the_results": {"notes": ["The valence top is in the majority spin, and the conduction bottom in the other.", "HSE06 with spin–orbit coupling isn't set up here for magnets. The change that the coupling makes in r²SCAN+rVV10 would leave a gap of 2.98 eV, but what it does to this partly filled shell there needn't hold in HSE06.", "The remaining notes are on the crystal's structure and ground state.", "The magnetic order is undecided, since the lowest states are too close to rank with confidence. The spins lie 9.1 Å or more apart and hardly couple, so they would be paramagnetic at all but the lowest temperatures."]}, "run_times": {"this_property": ["HSE06 single point with band energies (41 atoms, 16 k-points, bands at 3 k-points, spin-polarised): 26 s on 16 vCPUs (AMD EPYC)."]}}